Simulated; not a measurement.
{"formula": "CaIn2TiO6", "space_group": "R3", "property": "dielectric response", "method": {"name": "r²SCAN perturbation theory, at 0 K", "program": "dft", "known_error": "In our tests against measurements, in r²SCAN, electronic permittivities under 5, in transition metals' compounds, were typically 10% off (4 crystals), and static ones under 20 were 4% off (85, mostly measured at room temperature)."}, "notes": ["The indices and the reflectance, at normal incidence, hold well below the gap and above the vibrations, and the polarisability is by Clausius and Mossotti's relation. A single permittivity is a mean over directions, and the single index and the reflectance follow from the mean electronic permittivity. The principal indices are listed lowest first, and the birefringence is their spread.", "Tensors have x along a and y in the plane of a and b, and a Born tensor is that of the atom at its site's listed position, with a row for each direction of the field. An element's sites are numbered in the structure's order.", "The listed frequencies are harmonic, at Γ and transverse, with each degenerate set given once. Stability away from Γ wasn't calculated.", "The static permittivity is for a cell that keeps its shape, so it leaves out any part from a piezoelectric strain.", "The remaining notes are on the crystal's structure and ground state.", "In a wide-gap oxide of Ti, V, Nb, Ta, Mo or W, the gap in r²SCAN is typically 0 to 15% below the measured edge of absorption, by our tests."], "caution": "Some of these results are doubtful; see the notes after them.", "values": {"static_permittivity": 16.9, "electronic_permittivity": 4.55, "ionic_permittivity": 12.4, "refractive_index": 2.13, "principal_refractive_indices": [2.08, 2.159, 2.159], "birefringence": 0.079, "reflectance_below_the_gap": 0.131, "electronic_polarisability_Å3_per_formula_unit": 16.1, "static_permittivity_tensor": [[16.7, 0, 0], [0, 16.7, 0], [0, 0, 17.3]], "electronic_permittivity_tensor": [[4.66, 0, 0], [0, 4.66, 0], [0, 0, 4.33]], "born_charges_e": [{"site": "Ca", "mean": 2.58, "tensor": [[2.64, 0.16, 0], [-0.16, 2.64, 0], [0, 0, 2.47]]}, {"site": "In1", "mean": 3.31, "tensor": [[3.69, -0.16, 0], [0.16, 3.69, 0], [0, 0, 2.55]]}, {"site": "In2", "mean": 3.53, "tensor": [[3.25, -0.16, 0], [0.16, 3.25, 0], [0, 0, 4.07]]}, {"site": "Ti", "mean": 5.16, "tensor": [[5.4, 0.37, 0], [-0.37, 5.4, 0], [0, 0, 4.67]]}, {"site": "O1", "mean": -2.5, "tensor": [[-2.29, -0.64, -0.65], [-0.53, -3.04, -0.62], [-0.79, -0.7, -2.18]]}, {"site": "O2", "mean": -2.36, "tensor": [[-2.79, 0.12, 0.41], [0.15, -1.87, 0.28], [0.33, 0.36, -2.41]]}], "infrared_active_frequencies_cm-1": [128, 173, 203, 226, 230, 247, 276, 315, 362, 365, 394, 415, 428, 448, 480, 575, 626, 644], "permittivity_that_each_adds": [0.01, 0.25, 0.01, 0.53, 2.92, 1.86, 0.18, 1.7, 0.18, 0.26, 0.8, 2.33, 0.45, 0.49, 0.36, 0.01, 0.01, 0.01], "other_optical_frequencies_cm-1": [], "highest_polar_longitudinal_frequency_cm-1": 675}, "structure": {"cell": {"a": 5.449, "c": 14.524}, "sites": [["Ca", "3a", 0, 0, 0], ["In", "3a", 0, 0, 0.2178], ["In", "3a", 0, 0, 0.7209], ["Ti", "3a", 0, 0, 0.5118], ["O", "9b", 0.0282, 0.338, 0.1181], ["O", "9b", 0.0676, 0.6858, 0.2745]], "relaxed_in": "r²SCAN", "starting_structure": "a calculated one from the Alexandria database"}, "ground_state": {"method": "r²SCAN", "program": "dft", "energy_above_hull_meV_per_atom": 95, "magnetic_order": "none"}, "notes_on_the_results": {"notes": ["The k-mesh may be coarse for the vibrations. It wasn't refined further, since a small error in their forces would change the static permittivity by under 4%.", "Of the 12.4 that the ions add to the mean permittivity, 2.92 comes from the vibration at 230 cm⁻¹ (kinetic energy 55% O, 23% In and 22% Ca), 2.33 from that at 415 cm⁻¹ (86% O) and 1.86 from that at 247 cm⁻¹ (77% O and 18% Ca). The lowest vibration that adds 0.1 or more is at 173 cm⁻¹ (89% In), and adds 0.25. The polar vibrations' mean frequency, weighted by what each adds and taken over inverse squares, is 284 cm⁻¹.", "The lowest optical vibration's kinetic energy is 75% In and 14% Ti, and the highest one's 100% O."]}, "run_times": {"this_property": ["r²SCAN DFPT Γ-point phonons, permittivity and Born charges with their ground state (10 atoms, 98 k-points, further k-points of its own for the field's response): 28 s on 16 vCPUs (Intel Xeon)."]}}